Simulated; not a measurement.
{"formula": "Ag6ThF12", "space_group": "R-3", "property": "plasma frequency and Fermi velocity", "method": {"name": "r²SCAN", "program": "The DFT code and BoltzTraP2 26.3.1", "known_error": "In our tests on 28 metals, its plasma frequencies missed the measured ones by 13% in the median and were mostly too high, most of all in the magnets Fe and FeSn, at 1.7 and 2.6 times the measured."}, "notes": ["BoltzTraP2 interpolated the bands from 386 irreducible k-points. The sums over the Fermi surface are at 300 K, without spin–orbit coupling. The plasma frequency is Drude's, unscreened. All electrons are taken to have one mean free path λ, which isn't calculated. Correlations that make electrons heavier are left out.", "These are the figures of the magnetic order that is given, and can change much with that order.", "The remaining notes are on the crystal's structure and ground state.", "Without a U, r²SCAN can turn an insulating oxide or halide with moments into a metal.", "r²SCAN can give a metal moments that are too large, or that the real one lacks, and can choose the wrong order."], "caution": "The crystal's structure or ground state is in some doubt; see the notes after the results.", "values": {"plasma_frequency_eV": 0.44, "rms_fermi_velocity_1e5_m_per_s": 0.41, "resistivity_times_mean_free_path_1e-16_ohm_m2": 115, "lowest_plasma_frequency_eV": 0.29, "highest_plasma_frequency_eV": 0.49, "resistivity_times_mean_free_path_along_best_axis_1e-16_ohm_m2": 94.4, "resistivity_times_mean_free_path_along_worst_axis_1e-16_ohm_m2": 207, "spin_polarisation_of_current_percent": -100}, "structure": {"cell": {"a": 10.424, "c": 9.749}, "sites": [["Ag", "18f", 0.0256, 0.2434, 0.6363], ["Th", "3a", 0, 0, 0], ["F", "18f", 0.0078, 0.2209, 0.3906], ["F", "18f", 0.0275, 0.1894, 0.8718]], "relaxed_in": "r²SCAN", "starting_structure": "a calculated one from the Alexandria database"}, "ground_state": {"method": "r²SCAN", "program": "dft", "energy_above_hull_meV_per_atom": 80, "magnetic_order": "ferromagnetic", "kind_of_order_is_decided_in_this_method": false}, "notes_on_the_results": {"notes": ["The plasma frequency is 0.49 eV in the ab plane and 0.29 along c, with a root mean square of 0.44.", "The resistivity times λ is 94.4 × 10⁻¹⁶ Ω m² in the ab plane and 207 along c, with a harmonic mean of 115.", "The mean plasma frequency is 0.00 eV for the majority spin and 0.44 eV for the minority spin, which add in squares. In these sums the two spins have 0.00 and 0.72 states per eV and atom. With one relaxation time, the current's spin polarisation is 100%, in favour of the minority spin.", "The remaining notes are on the crystal's structure and ground state.", "The magnetic order is undecided, since the lowest states are too close to rank with confidence.", "The ground state's Fermi level lies about 0.3 eV below a gap of about 1.7 eV, with 2 holes between them for every 19 atoms."]}, "run_times": {"this_property": ["r²SCAN single point with band energies, 6 runs (19 atoms, 324 k-points, spin-polarised): from 48 s (bands at 50 k-points) to 2.3 min (bands at 193 k-points) on 16 vCPUs (Intel Xeon), summing to 9.2 min.", "BoltzTraP2, band interpolation and Boltzmann transport, 3 runs (19 atoms, 9 bands): from 3 s (50 irreducible k-points) to 4 s (386 irreducible k-points) on 4 vCPUs (AMD EPYC), summing to 10 s.", "Together these used 2.5 vCPU-hours."]}}